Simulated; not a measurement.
{"formula": "GdVO4", "space_group": "P4/nbm", "property": "effective masses", "method": {"name": "r²SCAN without spin–orbit coupling or phonons, as the bare bands' conductivity masses, averaged over each edge's carriers at 300 K", "program": "The DFT code and BoltzTraP2 26.3.1", "known_error": "We have no test on magnets or on bands as narrow as its holes', whose masses depend strongly on the functional, and whose real carriers often hop as small polarons."}, "notes": ["A carrier's mass is the harmonic mean over directions.", "The distance to the next band is the least at one k-point, among the states within 0.1 eV of the edge.", "Spin–orbit coupling on its heavy atoms can change the masses markedly.", "The moments are held in their order, which a real crystal may have lost at 300 K. Another order, even of nearly the same energy, can halve or double a heavy mass.", "Coordinates of k are in the reciprocal axes of the conventional cell.", "The remaining notes are on the crystal's structure and ground state.", "The gap in r²SCAN is typically 20 to 30% too narrow, by our tests.", "r²SCAN can choose the wrong magnetic order, or give one to a crystal that really has none."], "values": {"electron_mass_mₑ": 1.5, "electron_masses_by_direction_mₑ": {"in the ab plane": 1.7, "along c": 1.1}, "electron_density_of_states_mass_mₑ": 1.4, "effective_density_of_conduction_states_at_300_K_per_cm3": 4.3e+19, "conduction_bottom_at": "Γ", "distance_to_the_next_conduction_band_of_its_spin_eV": 0.18, "hole_mass_mₑ": 3.8, "hole_masses_by_direction_mₑ": {"in the ab plane": 2.6, "along c": 28}, "hole_density_of_states_mass_mₑ": 8.6, "effective_density_of_valence_states_at_300_K_per_cm3": 6.3e+20, "valence_top_at": "near k = (0, 0, 0.2)", "distance_to_the_next_valence_band_of_its_spin_eV": 0.0}, "structure": {"origin_choice": 2, "cell": {"a": 5.521, "c": 4.753}, "sites": [["Gd", "2a", 0.25, 0.25, 0], ["V", "2d", 0.75, 0.25, 0.5], ["O", "8m", 0.0815, 0.9185, 0.2641]], "relaxed_in": "r²SCAN", "starting_structure": "a calculated one from the Open Quantum Materials Database"}, "ground_state": {"method": "r²SCAN", "program": "dft", "energy_above_hull_meV_per_atom": 75, "magnetic_order": "antiferromagnetic"}, "notes_on_the_results": {"notes": ["The remaining notes are on the crystal's structure and ground state.", "The crystal's relaxation began in space group P2/c with 12 atoms in the primitive cell, and ended within 0.03 Å of the higher symmetry of space group P4/nbm.", "The crystal lies 75 meV per atom above another structure of this formula, a measured one (COD 1527824) in space group I4_1/amd."]}, "run_times": {"this_property": ["r²SCAN single point with band energies, 6 runs (12 atoms, 250 k-points, spin-polarised): from 15 s (bands at 1 k-point) to 43 s (bands at 320 k-points) on 16 vCPUs (AMD EPYC), summing to 2.9 min.", "BoltzTraP2, band interpolation and Boltzmann transport (12 atoms, 12 bands, 635 irreducible k-points): 12 s on 4 vCPUs (AMD EPYC).", "Together these used 47 vCPU-minutes."]}}